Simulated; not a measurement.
{"film": "amorphous Ga₂O₃", "defect": "an oxygen vacancy", "method": "Plane-wave PAW DFT in VASP 6.6.1, with the potentials In_d, Ga_d_GW, Zn, O and H, at 450 eV, in a periodic amorphous cell of about 72 metal atoms, made self-consistent at the one k-point (¼, ¼, ¼). Each run begins with a rough one in PBEsol, which in a charged cell gives a BRMIX warning, as it starts from neutral atoms. Every run is a single point at a structure that r²SCAN relaxed in our DFT code, in a cell that a learned potential had quenched. A defect's structure is a minimum from a search about one site. It needn't be the lowest there, nor its charge the stable one. The cell has one defect for about 100 O, and a uniform background cancels any charge. Its O are matched to the perfect film's by the least movement, which also names any vacant site, and a distance from the defect is from the nearest of that site and its H. The O K edge is the absorption of X-rays by one O's 1s electron, in the dipole approximation, as the mean of three polarisations. The cell is made self-consistent, without spin, with a whole 1s electron or half of one taken from that O and from the cell, in the meta-GGA r²SCAN or LAK. With that density held, the empty levels are found at four special k-points. A line's energy is its level, plus the cost in total energy of the whole hole in the same functional, plus one constant for each method, which puts crystalline ZnO's highest peak at 537.6 eV, the median of seven published spectra, which span 1.1 eV. Lines are Gaussians, 1 eV wide at half height, and there are no vibrations or excitations of a second electron. Everything is for 528 to 548 eV. The edge is where the cross-section first reaches 0.25 Mb, the mean energy is weighted by it, and a peak is a maximum that stands out by 3% of the highest. An initial-state shift is the depth of r²SCAN's 1s level with no hole, less the mean in the perfect cell. For that, the levels of the half of the atoms that lie furthest from the defect are aligned with the perfect cell's. The O is the hydroxyl's, or at a vacancy the one within 4 Å whose level the vacancy changes most, up or down. It's compared with the O at the same site of the perfect film. A film's spectrum would be the mean over all its O. The initial-state shifts aren't corrected for the charged defect's periodic images or background. In, Ga and Zn count as bonded to O within 2.65, 2.35 and 2.5 Å, and to H within 2.45, 2.2 and 2.25, and H to O within 1.3.", "film's_making": "The film is modelled by 8 cubic, periodic and stoichiometric cells of 180 atoms, with no surface and no hydrogen of their own. A learned potential cooled each from a melt, at 10 K/ps from 1,900 to 700 K, at no pressure. r²SCAN relaxed the cells to zero pressure, though a cube keeps a shear stress of about 1 GPa, and aged them: it put a vacancy (neutral, and +2) or a proton at each O, or a hydride beside each metal atom, relaxed, undid that and relaxed again, and kept any form that was over 0.04 eV lower with no O–O or metal–metal bond. A wider search can still find lower ones. A sputtered or ALD film isn't made so, and its structure may differ.", "known_errors": "At three sites in r²SCAN with a whole hole, a 3×3×3 mesh in place of the four k-points changed the cross-section by 1% on average, and moved the edge and peaks by at most 0.1 eV, though a faint peak can come or go. No larger cell was tried, and no second code has repeated a spectrum.", "lab_check": "Six measured peaks of crystalline β-Ga₂O₃, In₂O₃ and Mg(OH)₂ were compared with our nearest ones. On the scale that we had fixed beforehand, from the highest peaks of ZnO and MgO, r²SCAN's with a whole hole were 1.0 eV off on average, or 30% of the peaks' spacing, which misses our bar of 15%. That matched different peaks of MgO, so after seeing the spectra we set the scale here on ZnO alone. On it the miss is 0.5 eV (15%) with a whole hole in either functional, which is no fresh test. Half a hole does as well on the oxides, but gives no separate first peak in the hydroxide. The heights weren't checked, and we found no measured spectrum of a film like these or of a defect.", "series": "O K edges: oxygen vacancies in amorphous Ga₂O₃", "cell": {"name": "cell 5, site 116, from a later search", "atoms_with_no_defect": "Ga72 O108", "side_Å": 12.87, "film's_density_g/cm³": 5.26}, "charge": "+2", "metals_about_the_vacant_site_in_the_perfect_film": "Ga3", "atoms_within_4_Å_of_the_defect_or_described_below,_by_their_numbers_in_this_cell,_xyz_in_Å": "the vacant site: 0.00 0.00 0.00; O 155: 1.81 0.86 -0.26; Ga 66: -1.60 1.42 -0.78; Ga 35: 0.24 -1.10 -2.00; O 133: -0.97 0.33 -2.07; Ga 30: 1.81 0.67 1.66; O 139: 0.86 -2.32 -0.68; O 138: 0.24 0.31 2.60; O 154: -2.61 1.02 0.71; O 174: -0.52 2.89 -0.45; O 86: -1.99 -2.22 0.34; Ga 46: 1.32 2.77 -0.18; Ga 57: -0.37 -3.01 0.60; Ga 15: 2.80 0.23 -1.74; O 177: 1.63 -0.43 -2.91; O 130: 1.55 2.55 1.68; O 102: 0.37 -2.60 2.25; O 96: -1.22 -1.97 -2.79; Ga 47: -0.44 -1.31 3.40; O 116: 3.16 -0.53 2.01; O 131: -3.66 -0.84 -1.31", "about_this_form": ["A wider search in r²SCAN has since found a lower form at this site and charge."], "O": "atom 155", "is": "the most changed O within 4 Å", "neighbours_(and_how_many_O_each_metal_has)": "Ga at 1.89 Å (4 O), Ga at 1.93 Å (4 O), Ga at 1.98 Å (4 O)", "from_the_defect_Å": 2.02, "in_the_perfect_film": "Ga at 1.82 Å (4 O), Ga at 1.91 Å (4 O), Ga at 2.00 Å (5 O)", "moved_from_there_Å": 0.65, "initial-state_shift_in_r²SCAN_eV": 0.71, "of_which_the_change_from_the_perfect_film_eV": 1.1, "absorption_in_the_perfect_film": {"cross-section_in_Mb_at_every_0.5_eV_from_528_eV": {"r²SCAN, whole hole": "0.00 0.00 0.00 0.00 0.00 0.00 0.01 0.06 0.14 0.30 0.57 0.97 1.23 1.04 0.75 0.62 0.57 0.61 0.70 0.87 0.96 0.86 0.74 0.64 0.60 0.61 0.55 0.49 0.53 0.58 0.50 0.39 0.35 0.35 0.34 0.35 0.37 0.41 0.41 0.42 0.41", "r²SCAN, half a hole": "0.00 0.00 0.00 0.00 0.00 0.00 0.02 0.06 0.13 0.24 0.43 0.73 1.02 1.05 0.90 0.75 0.66 0.64 0.75 1.00 1.10 1.04 0.94 0.80 0.77 0.76 0.67 0.65 0.79 0.79 0.64 0.52 0.45 0.42 0.40 0.42 0.46 0.46 0.47 0.49 0.46", "LAK, whole hole": "0.00 0.00 0.00 0.00 0.00 0.00 0.02 0.08 0.17 0.34 0.63 0.98 1.13 0.93 0.69 0.58 0.56 0.64 0.72 0.86 0.91 0.81 0.70 0.62 0.57 0.58 0.53 0.47 0.51 0.57 0.50 0.39 0.34 0.34 0.34 0.35 0.38 0.41 0.41 0.40 0.39"}, "peaks_in_eV_(and_Mb)": {"r²SCAN, whole hole": "534.0 (1.23), 537.9 (0.97), 542.4 (0.58)", "r²SCAN, half a hole": "534.3 (1.07), 537.9 (1.10), 542.2 (0.82)", "LAK, whole hole": "533.9 (1.13), 537.9 (0.92), 542.5 (0.57)"}, "edge_eV": {"r²SCAN, whole hole": 532.37, "r²SCAN, half a hole": 532.52, "LAK, whole hole": 532.27}, "mean_energy_eV": {"r²SCAN, whole hole": 538.92, "r²SCAN, half a hole": 539.36, "LAK, whole hole": 538.9}}, "absorption_with_the_defect": {"cross-section_in_Mb_at_every_0.5_eV_from_528_eV": {"r²SCAN, whole hole": "0.00 0.00 0.00 0.00 0.00 0.00 0.00 0.01 0.04 0.12 0.43 1.01 1.39 1.34 1.01 0.75 0.75 0.84 0.93 1.07 1.05 0.87 0.66 0.47 0.37 0.35 0.35 0.34 0.34 0.37 0.39 0.38 0.40 0.40 0.38 0.37 0.34 0.31 0.28 0.30 0.34", "r²SCAN, half a hole": "0.00 0.00 0.00 0.00 0.00 0.00 0.00 0.01 0.05 0.15 0.36 0.67 1.03 1.20 1.04 0.88 0.91 0.99 1.09 1.26 1.35 1.25 0.96 0.71 0.58 0.51 0.47 0.43 0.45 0.48 0.47 0.49 0.50 0.48 0.44 0.42 0.40 0.35 0.34 0.36 0.39", "LAK, whole hole": "0.00 0.00 0.00 0.00 0.00 0.00 0.00 0.01 0.04 0.14 0.52 1.12 1.40 1.24 0.91 0.71 0.74 0.84 0.93 0.97 0.91 0.81 0.65 0.46 0.36 0.34 0.34 0.35 0.35 0.38 0.39 0.37 0.38 0.38 0.37 0.36 0.34 0.31 0.27 0.30 0.34"}, "peaks_in_eV_(and_Mb)": {"r²SCAN, whole hole": "534.2 (1.42), 537.7 (1.09), 544.2 (0.40)", "r²SCAN, half a hole": "534.5 (1.20), 538.0 (1.35), 543.8 (0.50)", "LAK, whole hole": "534.0 (1.40), 537.4 (0.97), 542.8 (0.39)"}, "edge_eV": {"r²SCAN, whole hole": 532.78, "r²SCAN, half a hole": 532.77, "LAK, whole hole": 532.7}, "mean_energy_eV": {"r²SCAN, whole hole": 538.47, "r²SCAN, half a hole": 538.91, "LAK, whole hole": 538.42}}, "change_from_the_perfect_film_eV": {"edge": {"r²SCAN, whole hole": 0.41, "r²SCAN, half a hole": 0.24, "LAK, whole hole": 0.43}, "mean energy": {"r²SCAN, whole hole": -0.45, "r²SCAN, half a hole": -0.45, "LAK, whole hole": -0.48}}, "run_times": ["r²SCAN ground state, with core levels and field gradients, in VASP, 2 runs (179 to 180 atoms): 652 to 764 s each on 16 vCPUs (AMD EPYC, Intel Xeon).", "r²SCAN single point with a core hole, and its absorption at that density, in VASP, 2 runs (179 to 180 atoms): 1,966 to 2,095 s each on 16 vCPUs (AMD EPYC, Intel Xeon).", "r²SCAN single point with half a core hole, and its absorption at that density, in VASP, 2 runs (179 to 180 atoms): 1,954 to 2,692 s each on 16 vCPUs (Intel Xeon).", "LAK single point with a core hole, and its absorption at that density, in VASP, 2 runs (179 to 180 atoms): 2,088 to 2,201 s each on 16 vCPUs (AMD EPYC, Intel Xeon).", "LAK ground state, with core levels and field gradients, in VASP, 2 runs (179 to 180 atoms): 721 to 895 s each on 16 vCPUs (AMD EPYC)."]}